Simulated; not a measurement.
{"formula": "HfV4W", "space_group": "F-43m", "property": "magnetic moments under pressure", "method": {"name": "r²SCAN, from cells of slightly less and more volume with the shape and atoms relaxed, at 0 K", "program": "dft", "known_error": "In our tests of r²SCAN on three strongly magnetic metals, the net moment's fall with pressure was within 12% of the measured one in two of them, but three times too small in YFe₂, and in 29 crystals whose d ln m/d ln V was 1 or more, another meta-GGA found no magnetic order in half, and typically differed by a factor of two in the rest."}, "notes": ["The values leave out spin–orbit coupling."], "caution": "Some of these results are doubtful; see the notes after them.", "structure": {"cell": {"a": 7.113}, "sites": [["Hf", "4a", 0, 0, 0], ["V", "16e", 0.6254, 0.6254, 0.6254], ["W", "4c", 0.25, 0.25, 0.25]], "relaxed_in": "r²SCAN", "starting_structure": "a calculated one from the Alexandria database"}, "values": {"log_moment_slope_with_log_volume": null, "hydrostatic_bulk_modulus_GPa": 198}, "ground_state": {"method": "r²SCAN", "program": "dft", "energy_above_hull_meV_per_atom": 26, "magnetic_order": "ferromagnetic", "kind_of_order_is_decided_in_this_method": false}, "notes_on_the_results": {"notes": ["With 2% less and more volume (steps of 0.02 in ln V), and the shape and atoms relaxed, in the same magnetic order, the pressure changes by +4.12 and −3.79 GPa, which is a bulk modulus of 198 GPa.", "The moments are lost when squeezed, so no slope is given. From the squeezed cell to the stretched one, the integral of the spin density's size is 0.009, 0.054 and 0.089 μB per atom.", "Its elastic constants didn't settle whether the structure is mechanically stable, and these results are for it with its symmetry kept.", "The remaining notes are on the crystal's structure and ground state.", "DFT often gives a metal weak moments that the real one lacks, so this one's may not be real."]}, "run_times": {"this_property": ["r²SCAN relaxation in a fixed cell, 4 runs (6 atoms, 1,024 k-points, spin-polarised, 3 steps): 13 to 28 s each on 16 vCPUs (AMD EPYC), summing to 87 s."]}}